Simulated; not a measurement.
{"material": "Cu₃Au(111) on YF₃(010) (β-YF₃ structure)", "family": "metal films on oxides and halides", "design": {"metal": "Cu3Au(111)", "substrate": "YF3(010)"}, "interface": "Cu₃Au(111) on YF₃(010) (β-YF₃ structure)", "metal_structure": "L1₂", "model": "A clean film on a clean face, at 0 K. It is strained to a common cell with at least six of its atoms to a layer, and never to a smaller one or a multiple of that, even where the two lattices match, so it usually meets the face at many different sites. The work of adhesion is the work to part them, or twice the metal's surface energy if that is less. The contact angle follows from it by the Young–Dupré equation.", "method": "r²SCAN+rVV10 with PAW at 450 eV, in the DFT code. The learned potential PET-MAD searched for the face's reconstruction and the film's placing, and DFT relaxed the lowest that it found, with the ceramic's lower half held and the film's outer layers rigid. There is no dipole correction. Each material's crystal and surface energy, and an insulator's band edges, were calculated once beforehand, and aren't among this design's timed runs.", "check_against_measurements": {"summary": "The work of adhesion was compared with published wetting, mostly read at second hand (Harding 1970, Ogino 1973, Li 1992, Gladkikh 2015, and others). Nearly all is of liquid drops, whose works were divided by 0.78, the median ratio of the liquids' measured tensions to the calculated surface energies. On 46 pairs, changes were 0.73 J/m² off, against 0.84 for predicting none, but changes of substrate alone were no better than predicting none, and Fe, Co and Ni on silica came out about 1 J/m² too low. So the least change is supported only for a change of metal. A single contact angle, fitted to all pairs, does better, at 0.60. Pairs that reacted in the laboratory were left out, though some are allowed here, such as Ti on MgO. The angle was not scored, and the height and the barrier are unchecked. Three pairs that were found later, on Y₂O₃ and BaTiO₃, were missed by 0.4 to 0.6 J/m², and leave those figures nearly as they are. Only 16 of the listed crystals were compared, so the rest are unchecked, as are films of Sb, Bi and compounds.", "properties": {"work of adhesion": {"bar": "missed, with an error in a change of 0.73 J/m² where at most 0.45 was allowed, and 73% of signs right where 80% were needed", "least_change_taken_as_resolved": "0.8 J/m²"}}, "failed": {"a work of adhesion's change between two substrates": "an error in a change of 0.68 J/m², against a bar of 0.45 and 0.60 for predicting no change"}}, "known_limit": "The work to part is the strained film's, while the metal's surface energy is the unstrained one. The contact angle, the cap on the work of adhesion and any interface energy therefore mix the two, and may be biased where the strain changes the film's area by over 5%, as it does in this cell. The size of that bias wasn't calculated.", "warnings": ["The film is perfectly ordered, and none of its elements is let gather at a face. Its contact angle is only formal."], "work_of_adhesion_J_per_m2": 0.39, "work_to_part_J_per_m2": 0.39, "work_to_part_before_sides_relax_J_per_m2": 0.41, "work_to_part_by_PET_MAD_J_per_m2": 0.15, "given_back_as_sides_relax_J_per_m2": {"film": 0.01, "ceramic": 0.01}, "contact_angle_degrees": 139, "metal_surface_energy_J_per_m2": 1.63, "ceramic_surface_energy_mean_of_both_faces_J_per_m2": 0.81, "first_layer_above_highest_ceramic_atom_angstrom": 2.61, "first_layer_to_nearest_ceramic_atom": {"Au–F": {"least_angstrom": 3.08, "mean_angstrom": 3.19, "film_atoms": 5, "film_atoms_near_the_least": 5, "near_means_within_angstrom": 0.35}, "Au–Y": {"least_angstrom": 4.03, "mean_angstrom": 4.14, "film_atoms": 5, "film_atoms_near_the_least": 5, "near_means_within_angstrom": 0.35}, "Cu–F": {"least_angstrom": 2.61, "mean_angstrom": 2.97, "film_atoms": 15, "film_atoms_near_the_least": 6, "near_means_within_angstrom": 0.35}, "Cu–Y": {"least_angstrom": 3.98, "mean_angstrom": 4.13, "film_atoms": 15, "film_atoms_near_the_least": 14, "near_means_within_angstrom": 0.35}}, "in_the_top_angstrom_of_a_cell_of_the_bare_face": "2 F", "area_angstrom2": 110.7, "film_principal_strains": [-0.0311, -0.0449], "angle_as_laid_between_film_shortest_in_plane_bond_and_face_shortest_repeat_degrees": 30.4, "k_mesh": [3, 2, 1], "electron_barrier_with_HSE06_edges_eV": 4.36, "ceramic_HSE06_gap_on_its_mesh_eV": 10.32, "barrier_range_over_the_middle_atoms_eV": 0.06, "barrier_definition": "The bulk's HSE06 conduction edge, lined up on the electrostatic potential at the slab's middle atoms, less the slab's r²SCAN+rVV10 Fermi level. The range is the span of those atoms' line-ups. That span is between single sites of a thin, relaxed slab, and isn't the mean's error. In 173 test designs the innermost atoms alone moved the mean by at most about 0.25 eV.", "bulk_HSE06_and_r2SCAN_edges_seconds_on_16_CPUs": 31, "crystals": ["YF₃ is indexed in Pnma, with a = 6.364 Å, b = 6.838 Å, c = 4.347 Å, as DFT relaxed it. It started from the Crystallography Open Database's entry 4124705, which PET-MAD relaxed first.", "Cu₃Au is indexed in Pm-3m, with a = 3.716 Å, as DFT relaxed it. It started from the Crystallography Open Database's entry 9013496, which PET-MAD relaxed first."], "structure_relaxed_by_PET_MAD": {"cell_angstrom": [[-8.694, 0.0, 0.0], [-4.347, -12.729, 0.0], [0.0, 0.0, 33.034]], "elements": ["F", "F", "F", "F", "F", "F", "F", "F", "Y", "Y", "Y", "Y", "Y", "Y", "Y", "Y", "F", "F", "F", "F", "F", "F", "F", "F", "F", "F", "F", "F", "F", "F", "F", "F", "F", "F", "F", "F", "F", "F", "F", "F", "Y", "Y", "Y", "Y", "Y", "Y", "Y", "Y", "F", "F", "F", "F", "F", "F", "F", "F", "F", "F", "F", "F", "F", "F", "F", "F", "F", "F", "F", "F", "F", "F", "F", "F", "Y", "Y", "Y", "Y", "Y", "Y", "Y", "Y", "F", "F", "F", "F", "F", "F", "F", "F", "F", "F", "F", "F", "F", "F", "F", "F", "F", "F", "F", "F", "F", "F", "F", "F", "Y", "Y", "Y", "Y", "Y", "Y", "Y", "Y", "F", "F", "F", "F", "F", "F", "F", "F", "F", "F", "F", "F", "F", "F", "F", "F", "Cu", "Cu", "Cu", "Cu", "Cu", "Cu", "Cu", "Cu", "Cu", "Cu", "Cu", "Cu", "Cu", "Cu", "Cu", "Au", "Au", "Au", "Au", "Au", "Cu", "Cu", "Cu", "Cu", "Cu", "Cu", "Cu", "Cu", "Cu", "Cu", "Cu", "Cu", "Cu", "Cu", "Cu", "Au", "Au", "Au", "Au", "Au", "Cu", "Cu", "Cu", "Cu", "Cu", "Cu", "Cu", "Cu", "Cu", "Cu", "Cu", "Cu", "Cu", "Cu", "Cu", "Au", "Au", "Au", "Au", "Au", "Cu", "Cu", "Cu", "Cu", "Cu", "Cu", "Cu", "Cu", "Cu", "Cu", "Cu", "Cu", "Cu", "Cu", "Cu", "Au", "Au", "Au", "Au", "Au"], "positions_angstrom": [[-4.954, -5.353, 5.5], [-9.301, -5.353, 5.5], [-4.954, -11.718, 5.5], [-9.301, -11.718, 5.5], [-5.917, -2.171, 5.5], [-1.57, -2.171, 5.5], [-5.917, -8.535, 5.5], [-10.264, -8.535, 5.5], [-4.697, -0.802, 6.757], [-0.35, -0.802, 6.757], [-4.697, -7.166, 6.757], [-9.043, -7.166, 6.757], [-6.174, -3.984, 6.757], [-1.827, -3.984, 6.757], [-6.174, -10.348, 6.757], [-10.521, -10.348, 6.757], [-8.242, -3.046, 6.714], [-3.895, -3.046, 6.714], [-8.242, -9.41, 6.714], [-3.895, -9.41, 6.714], [-6.976, -6.228, 6.714], [-2.629, -6.228, 6.714], [-6.976, -12.593, 6.714], [-11.323, -12.593, 6.714], [-5.964, -2.129, 8.074], [-1.617, -2.129, 8.074], [-5.964, -8.493, 8.074], [-10.311, -8.493, 8.074], [-4.906, -5.311, 8.074], [-9.253, -5.311, 8.074], [-4.906, -11.675, 8.074], [-9.253, -11.675, 8.074], [-7.05, -4.226, 8.891], [-2.703, -4.226, 8.891], [-7.05, -10.59, 8.891], [-11.397, -10.59, 8.891], [-8.167, -1.043, 8.892], [-3.82, -1.043, 8.892], [-8.167, -7.408, 8.892], [-3.82, -7.408, 8.892], [-8.412, -5.533, 10.19], [-4.065, -5.533, 10.19], [-8.412, -11.898, 10.19], [-4.065, -11.898, 10.19], [-6.803, -2.351, 10.19], [-2.457, -2.351, 10.19], [-6.803, -8.716, 10.19], [-11.15, -8.716, 10.19], [-4.725, -3.322, 10.198], [-9.072, -3.322, 10.198], [-4.725, -9.686, 10.198], [-9.072, -9.686, 10.198], [-6.144, -0.14, 10.198], [-1.797, -0.14, 10.198], [-6.144, -6.504, 10.198], [-10.491, -6.504, 10.198], [-8.18, -1.056, 11.468], [-3.833, -1.056, 11.468], [-8.18, -7.421, 11.468], [-3.833, -7.421, 11.468], [-7.034, -4.238, 11.468], [-2.687, -4.238, 11.468], [-7.034, -10.603, 11.468], [-11.381, -10.603, 11.468], [-4.852, -5.319, 12.374], [-9.199, -5.318, 12.375], [-4.854, -11.681, 12.374], [-9.2, -11.683, 12.375], [-6.017, -2.134, 12.375], [-1.667, -2.137, 12.372], [-6.014, -8.503, 12.376], [-10.361, -8.502, 12.375], [-4.614, -0.853, 13.626], [-8.963, -0.855, 13.618], [-4.614, -7.219, 13.624], [-8.962, -7.219, 13.623], [-6.255, -4.038, 13.622], [-1.911, -4.035, 13.624], [-6.26, -10.401, 13.626], [-10.602, -10.399, 13.626], [-8.323, -3.063, 13.65], [-3.976, -3.06, 13.644], [-8.322, -9.428, 13.652], [-3.973, -9.427, 13.652], [-6.894, -6.248, 13.648], [-2.548, -6.247, 13.649], [-6.895, -12.61, 13.65], [-11.24, -12.609, 13.653], [-5.99, -2.161, 14.956], [-1.651, -2.15, 14.951], [-5.991, -8.524, 14.956], [-10.341, -8.52, 14.958], [-4.877, -5.34, 14.955], [-9.23, -5.342, 14.956], [-4.879, -11.701, 14.949], [-9.221, -11.7, 14.955], [-7.072, -4.256, 15.785], [-2.732, -4.24, 15.784], [-7.073, -10.612, 15.811], [-11.415, -10.609, 15.8], [-8.149, -1.066, 15.787], [-3.803, -1.063, 15.807], [-8.142, -7.435, 15.794], [-3.805, -7.431, 15.803], [-8.382, -5.567, 17.074], [-4.028, -5.555, 17.08], [-8.39, -11.924, 17.092], [-12.724, -11.927, 17.063], [-6.851, -2.385, 17.071], [-2.49, -2.373, 17.084], [-6.836, -8.742, 17.087], [-11.197, -8.74, 17.087], [-4.791, -3.322, 17.175], [-9.13, -3.307, 17.14], [-4.793, -9.691, 17.156], [-9.157, -9.696, 17.171], [-6.082, -0.143, 17.144], [-1.731, -0.136, 17.162], [-6.078, -6.506, 17.165], [-10.432, -6.518, 17.153], [-8.074, -1.0, 18.374], [-3.735, -1.012, 18.402], [-8.089, -7.408, 18.372], [-3.749, -7.386, 18.397], [-7.152, -4.214, 18.358], [-2.741, -4.216, 18.346], [-7.154, -10.563, 18.404], [-11.51, -10.57, 18.399], [-11.98, -13.142, 20.913], [-16.328, -10.581, 20.858], [-16.33, -20.749, 20.892], [-11.973, -18.217, 20.995], [-16.318, -15.689, 20.998], [-11.97, -15.641, 20.997], [-16.333, -13.117, 20.891], [-11.983, -10.553, 20.856], [-20.676, -20.718, 20.917], [-16.317, -18.176, 20.989], [-18.541, -14.392, 21.002], [-14.194, -11.845, 20.998], [-9.85, -9.288, 20.997], [-18.538, -19.471, 20.985], [-14.168, -16.932, 20.994], [-14.167, -14.397, 20.861], [-9.812, -11.844, 20.853], [-14.164, -9.287, 20.865], [-14.165, -19.468, 20.857], [-18.494, -16.933, 20.854], [-14.838, -13.111, 23.155], [-10.486, -10.574, 23.162], [-19.187, -20.753, 23.156], [-14.843, -18.207, 23.162], [-10.494, -15.66, 23.164], [-14.842, -15.65, 23.165], [-10.493, -13.103, 23.158], [-14.833, -10.556, 23.165], [-14.837, -20.746, 23.154], [-19.188, -18.199, 23.161], [-12.672, -14.378, 23.152], [-16.996, -11.834, 23.098], [-12.649, -9.295, 23.104], [-12.674, -19.48, 23.15], [-17.029, -16.929, 23.165], [-17.014, -14.374, 23.177], [-12.658, -11.833, 23.14], [-8.312, -9.297, 23.144], [-17.015, -19.484, 23.171], [-12.672, -16.929, 23.192], [-13.383, -15.656, 25.388], [-17.73, -13.11, 25.388], [-13.383, -10.564, 25.388], [-13.383, -20.747, 25.388], [-17.73, -18.202, 25.388], [-13.383, -13.11, 25.388], [-9.036, -10.564, 25.388], [-17.73, -20.747, 25.388], [-13.383, -18.202, 25.388], [-17.73, -15.656, 25.388], [-15.556, -14.383, 25.388], [-11.209, -11.837, 25.388], [-15.556, -9.292, 25.388], [-15.556, -19.474, 25.388], [-11.209, -16.929, 25.388], [-11.209, -14.383, 25.388], [-15.556, -11.837, 25.388], [-11.209, -9.292, 25.388], [-19.903, -19.474, 25.388], [-15.556, -16.929, 25.388], [-11.934, -13.11, 27.534], [-16.281, -10.564, 27.534], [-16.281, -20.747, 27.534], [-11.934, -18.202, 27.534], [-16.281, -15.656, 27.534], [-11.934, -15.656, 27.534], [-16.281, -13.11, 27.534], [-11.934, -10.564, 27.534], [-20.628, -20.747, 27.534], [-16.281, -18.202, 27.534], [-18.454, -14.383, 27.534], [-14.107, -11.837, 27.534], [-9.76, -9.292, 27.534], [-18.454, -19.474, 27.534], [-14.107, -16.929, 27.534], [-14.107, -14.383, 27.534], [-9.76, -11.837, 27.534], [-14.107, -9.292, 27.534], [-14.107, -19.474, 27.534], [-18.454, -16.929, 27.534]]}, "structure_relaxed_by_DFT": {"cell_angstrom": [[-8.694, 0.0, 0.0], [-4.347, -12.729, 0.0], [0.0, 0.0, 33.034]], "elements": ["F", "F", "F", "F", "F", "F", "F", "F", "Y", "Y", "Y", "Y", "Y", "Y", "Y", "Y", "F", "F", "F", "F", "F", "F", "F", "F", "F", "F", "F", "F", "F", "F", "F", "F", "F", "F", "F", "F", "F", "F", "F", "F", "Y", "Y", "Y", "Y", "Y", "Y", "Y", "Y", "F", "F", "F", "F", "F", "F", "F", "F", "F", "F", "F", "F", "F", "F", "F", "F", "F", "F", "F", "F", "F", "F", "F", "F", "Y", "Y", "Y", "Y", "Y", "Y", "Y", "Y", "F", "F", "F", "F", "F", "F", "F", "F", "F", "F", "F", "F", "F", "F", "F", "F", "F", "F", "F", "F", "F", "F", "F", "F", "Y", "Y", "Y", "Y", "Y", "Y", "Y", "Y", "F", "F", "F", "F", "F", "F", "F", "F", "F", "F", "F", "F", "F", "F", "F", "F", "Cu", "Cu", "Cu", "Cu", "Cu", "Cu", "Cu", "Cu", "Cu", "Cu", "Cu", "Cu", "Cu", "Cu", "Cu", "Au", "Au", "Au", "Au", "Au", "Cu", "Cu", "Cu", "Cu", "Cu", "Cu", "Cu", "Cu", "Cu", "Cu", "Cu", "Cu", "Cu", "Cu", "Cu", "Au", "Au", "Au", "Au", "Au", "Cu", "Cu", "Cu", "Cu", "Cu", "Cu", "Cu", "Cu", "Cu", "Cu", "Cu", "Cu", "Cu", "Cu", "Cu", "Au", "Au", "Au", "Au", "Au", "Cu", "Cu", "Cu", "Cu", "Cu", "Cu", "Cu", "Cu", "Cu", "Cu", "Cu", "Cu", "Cu", "Cu", "Cu", "Au", "Au", "Au", "Au", "Au"], "positions_angstrom": [[-4.954, -5.353, 5.5], [-9.301, -5.353, 5.5], [-4.954, -11.718, 5.5], [-9.301, -11.718, 5.5], [-5.917, -2.171, 5.5], [-1.57, -2.171, 5.5], [-5.917, -8.535, 5.5], [-10.264, -8.535, 5.5], [-4.697, -0.802, 6.757], [-0.35, -0.802, 6.757], [-4.697, -7.166, 6.757], [-9.043, -7.166, 6.757], [-6.174, -3.984, 6.757], [-1.827, -3.984, 6.757], [-6.174, -10.348, 6.757], [-10.521, -10.348, 6.757], [-8.242, -3.046, 6.714], [-3.895, -3.046, 6.714], [-8.242, -9.41, 6.714], [-3.895, -9.41, 6.714], [-6.976, -6.228, 6.714], [-2.629, -6.228, 6.714], [-6.976, -12.593, 6.714], [-11.323, -12.593, 6.714], [-5.964, -2.129, 8.074], [-1.617, -2.129, 8.074], [-5.964, -8.493, 8.074], [-10.311, -8.493, 8.074], [-4.906, -5.311, 8.074], [-9.253, -5.311, 8.074], [-4.906, -11.675, 8.074], [-9.253, -11.675, 8.074], [-7.05, -4.226, 8.891], [-2.703, -4.226, 8.891], [-7.05, -10.59, 8.891], [-11.397, -10.59, 8.891], [-8.167, -1.043, 8.892], [-3.82, -1.043, 8.892], [-8.167, -7.408, 8.892], [-3.82, -7.408, 8.892], [-8.412, -5.533, 10.19], [-4.065, -5.533, 10.19], [-8.412, -11.898, 10.19], [-4.065, -11.898, 10.19], [-6.803, -2.351, 10.19], [-2.457, -2.351, 10.19], [-6.803, -8.716, 10.19], [-11.15, -8.716, 10.19], [-4.725, -3.322, 10.198], [-9.072, -3.322, 10.198], [-4.725, -9.686, 10.198], [-9.072, -9.686, 10.198], [-6.144, -0.14, 10.198], [-1.797, -0.14, 10.198], [-6.144, -6.504, 10.198], [-10.491, -6.504, 10.198], [-8.18, -1.056, 11.468], [-3.833, -1.056, 11.468], [-8.18, -7.421, 11.468], [-3.833, -7.421, 11.468], [-7.034, -4.238, 11.468], [-2.687, -4.238, 11.468], [-7.034, -10.603, 11.468], [-11.381, -10.603, 11.468], [-4.858, -5.31, 12.34], [-9.206, -5.309, 12.341], [-4.86, -11.673, 12.34], [-9.205, -11.675, 12.341], [-6.014, -2.126, 12.341], [-1.666, -2.127, 12.338], [-6.012, -8.492, 12.341], [-10.36, -8.491, 12.34], [-4.629, -0.834, 13.619], [-8.978, -0.835, 13.611], [-4.629, -7.199, 13.617], [-8.978, -7.199, 13.614], [-6.243, -4.018, 13.614], [-1.899, -4.015, 13.617], [-6.247, -10.381, 13.618], [-10.589, -10.38, 13.617], [-8.322, -3.046, 13.608], [-3.975, -3.045, 13.605], [-8.322, -9.411, 13.608], [-3.972, -9.41, 13.609], [-6.9, -6.228, 13.606], [-2.555, -6.228, 13.608], [-6.902, -12.592, 13.608], [-11.248, -12.591, 13.609], [-5.992, -2.146, 14.917], [-1.652, -2.136, 14.912], [-5.993, -8.508, 14.916], [-10.342, -8.505, 14.918], [-4.882, -5.325, 14.917], [-9.233, -5.327, 14.916], [-4.885, -11.688, 14.912], [-9.228, -11.688, 14.916], [-7.083, -4.245, 15.731], [-2.74, -4.231, 15.733], [-7.086, -10.602, 15.746], [-11.428, -10.601, 15.739], [-8.144, -1.058, 15.729], [-3.798, -1.057, 15.747], [-8.136, -7.425, 15.733], [-3.8, -7.42, 15.744], [-8.381, -5.568, 17.047], [-4.026, -5.556, 17.058], [-8.387, -11.926, 17.065], [-12.724, -11.926, 17.039], [-6.856, -2.384, 17.046], [-2.498, -2.375, 17.061], [-6.842, -8.744, 17.059], [-11.203, -8.742, 17.057], [-4.798, -3.329, 17.105], [-9.137, -3.313, 17.071], [-4.793, -9.689, 17.082], [-9.156, -9.698, 17.101], [-6.089, -0.142, 17.077], [-1.742, -0.139, 17.1], [-6.086, -6.503, 17.1], [-10.438, -6.513, 17.085], [-8.102, -1.009, 18.286], [-3.775, -1.029, 18.312], [-8.118, -7.416, 18.28], [-3.771, -7.393, 18.308], [-7.146, -4.211, 18.284], [-2.737, -4.216, 18.28], [-7.127, -10.576, 18.307], [-11.488, -10.577, 18.306], [-11.955, -13.133, 20.918], [-16.31, -10.574, 20.868], [-16.303, -20.754, 20.902], [-11.947, -18.215, 20.977], [-16.293, -15.68, 20.963], [-11.947, -15.636, 20.977], [-16.308, -13.103, 20.881], [-11.962, -10.55, 20.877], [-20.648, -20.719, 20.926], [-16.294, -18.175, 20.969], [-18.512, -14.384, 20.983], [-14.171, -11.839, 20.995], [-9.824, -9.286, 20.992], [-18.507, -19.472, 20.961], [-14.143, -16.927, 20.972], [-14.143, -14.386, 20.845], [-9.792, -11.837, 20.842], [-14.141, -9.286, 20.842], [-14.14, -19.467, 20.851], [-18.472, -16.928, 20.843], [-14.811, -13.114, 23.153], [-10.46, -10.573, 23.158], [-19.162, -20.752, 23.143], [-14.822, -18.202, 23.145], [-10.472, -15.658, 23.146], [-14.821, -15.649, 23.144], [-10.466, -13.098, 23.152], [-14.808, -10.552, 23.155], [-14.813, -20.739, 23.153], [-19.167, -18.197, 23.142], [-12.646, -14.376, 23.121], [-16.97, -11.833, 23.073], [-12.627, -9.29, 23.081], [-12.649, -19.474, 23.127], [-17.002, -16.925, 23.135], [-16.992, -14.373, 23.156], [-12.637, -11.831, 23.138], [-8.292, -9.293, 23.141], [-16.995, -19.479, 23.158], [-12.65, -16.925, 23.175], [-13.395, -15.661, 25.348], [-17.741, -13.115, 25.348], [-13.395, -10.569, 25.348], [-13.395, -20.752, 25.348], [-17.741, -18.206, 25.348], [-13.395, -13.115, 25.348], [-9.048, -10.569, 25.348], [-17.742, -20.752, 25.348], [-13.395, -18.206, 25.348], [-17.742, -15.661, 25.348], [-15.568, -14.388, 25.348], [-11.221, -11.842, 25.348], [-15.568, -9.296, 25.348], [-15.568, -19.479, 25.348], [-11.221, -16.934, 25.348], [-11.221, -14.388, 25.348], [-15.568, -11.842, 25.348], [-11.221, -9.296, 25.348], [-19.915, -19.479, 25.348], [-15.568, -16.934, 25.348], [-11.946, -13.115, 27.494], [-16.292, -10.569, 27.494], [-16.292, -20.752, 27.494], [-11.946, -18.206, 27.494], [-16.292, -15.661, 27.494], [-11.946, -15.661, 27.494], [-16.292, -13.115, 27.494], [-11.946, -10.569, 27.494], [-20.639, -20.752, 27.494], [-16.292, -18.206, 27.494], [-18.466, -14.388, 27.494], [-14.119, -11.842, 27.494], [-9.772, -9.296, 27.494], [-18.466, -19.479, 27.494], [-14.119, -16.934, 27.494], [-14.119, -14.388, 27.494], [-9.772, -11.842, 27.494], [-14.119, -9.296, 27.494], [-14.119, -19.479, 27.494], [-18.466, -16.934, 27.494]]}, "run_times": ["search of a film's placings with PET-MAD (208 atoms): 172 s on 16 vCPUs (AMD EPYC).", "r²SCAN+rVV10 relaxation of a slab, 5 runs (80 to 208 atoms): 65 to 651 s each on 16 vCPUs (AMD EPYC).", "r²SCAN+rVV10 levels of a slab (208 atoms): 234 s on 16 vCPUs (AMD EPYC)."]}